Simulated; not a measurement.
{"formula": "BiCoSe", "space_group": "P2_13", "property": "point defect", "of": {"defect": "I on Se's site"}, "method": {"name": "r²SCAN supercell at one k-point, searched from several starting structures in PBEsol, corrected for its size, and set against HSE06's band edges", "program": "VASP 6.6.1, with our DFT code for the band edges and the permittivity, and pydefect 0.10.1 for the correction"}, "notes": ["Only the nearest neighbours are listed, so longer bonds may be left out. HSE06 may make the gap of a non-magnetic compound of Co far too wide, as it does pyrite's by over 1 eV, so levels may lie nearer one edge or both than is given. The edges' error also passes into the formation energies of charged states, and of those with a shallow or localised carrier.", "The remaining notes are on the crystal's structure and ground state.", "Without spin–orbit coupling, the gap in r²SCAN of a compound of Pb, Bi or Po can be far wider than the real one, as it is in PbTe and Bi₂Te₃.", "With spin–orbit coupling a gap in r²SCAN is usually too narrow, so it needn't be nearer the real one than the gap without.", "r²SCAN puts the magnetic metals Cr, Fe and Co too low in energy beside many of their compounds, so this crystal's energy above the hull may be too high."], "caution": "Some of these results are doubtful; see the notes after them.", "values": {"host_band_gap_eV": 0.82, "stable_charges": [1, 0], "transition_levels": [{"charges": "+1/0", "above_valence_band_eV": 0.79, "below_conduction_band_eV": 0.03, "kind": "shallow donor"}], "formation_energy_with_fermi_level_at_valence_band_top_eV": {"+1": 1.19, "0": 1.97}, "formation_energy_with_fermi_level_in_mid_gap_eV": 1.6, "growth_for_these_energies": {"favours_the_defect": "most", "chemical_potentials_from_elements_at_0_K_eV": {"I": -1.06, "Se": -0.72}, "in_equilibrium_with": ["the phases into which the crystal would decompose, in its place", "elemental Bi", "I₂ gas at 1000 K and 1 bar", "solid Bi₂Se₃ from the Materials Project"]}}, "structure": {"cell": {"a": 6.133}, "sites": [["Bi", "4a", 0.3658, 0.3658, 0.3658], ["Co", "4a", 0.0172, 0.0172, 0.0172], ["Se", "4a", 0.6257, 0.6257, 0.6257]], "relaxed_in": "r²SCAN", "starting_structure": "a calculated one from the Alexandria database"}, "ground_state": {"method": "r²SCAN", "program": "our DFT code", "energy_above_hull_meV_per_atom": 115, "magnetic_order": "none"}, "notes_on_the_results": {"notes": ["Charges from +1 to −1 were calculated, in a supercell of 48 atoms whose images lie 10.6 Å apart. There, at one mean-value k-point, away from Γ, VASP relaxed ten defect structures with PBEsol, and then, with r²SCAN, the best at each charge that the defect held. A relaxation stops, often at its first step in the second functional, once it is predicted to gain under 4 meV more in the first or 8 meV in the second, and that gain is counted. One that runs out of steps may have up to 50 meV left. The size correction (after Kumagai and Oba) uses a static permittivity of 35, from our DFT code's perturbation theory with r²SCAN. That functional gives this crystal a direct gap of only 0.54 eV, so the permittivity is a rough one, from a coarse k-mesh that avoids the points of high symmetry.", "Aligned by the mean electrostatic potential, HSE06's valence-band top lies 0.29 eV below r²SCAN's, and its conduction-band bottom 0.16 eV above r²SCAN's, whose gap is 0.37 eV with the supercell's settings. These values leave out spin–orbit coupling, which narrows the ground state's gap by 0.11 eV. Unless it is said below, a deep level stays put while those edges move, so its depth changes by that edge's shift.", "The level (+1/0) is shallow: no deeper state of its electron was found by a search that began in PBEsol, and a hydrogen-like model with a calculated band mass of 3.1 free-electron masses binds it by roughly 0.035 eV.", "At a charge of +1, it has 3 Co at 2.53 Å and 1 Bi at 2.97 Å, where Se had 3 Co at 2.45 Å and 1 Bi at 2.76 Å.", "These energies put the crystal 115 meV per atom above its competing phases of other formulas, so it is taken as level with them, which narrows the chemical potentials' range or fixes them.", "This method can miss carriers that trap themselves on low-spin Co in its oxides, so it may miss one on Co here, and a shallow level may in truth be deep. At a charge of −1 the extra electrons spread widely from each of the search's usual starting structures that settled in PBEsol, whose conduction band lies too low. So four distorted starting structures were relaxed again at a k-point where that band lies 0.12 eV higher. None gave a settled structure with those electrons localised in the gap. A DX centre isn't ruled out.", "I₂ is taken as no richer than at 1000 K and 1 bar, and all else is at 0 K. No growth is in equilibrium with so unstable a crystal. Its own atoms' chemical potentials are on average 0.12 eV higher than those that are used, and one element's may be many times that, which would shift the formation energies, but not the levels.", "The remaining notes are on the crystal's structure and ground state.", "Learned potentials relaxed some other structures of this formula and put them higher, and DFT didn't calculate them, so one may still be lower."], "on_the_method": {"known_error": "Twenty donors' levels were 0.15 eV from measured ones on average, but the seven deeper than 0.1 eV were 0.4 off and the worst 1.4; formation energies were 0.5 eV off for Schottky and Frenkel pairs, nearly all in halides, and a like calculation of neutral oxygen vacancies was 0.8 eV off."}}, "run_times": {"this_property": ["Our DFT code, HSE06 single point with band energies (12 atoms, 54 k-points, bands at 3 k-points): 2.3 min on 16 vCPUs (Intel Xeon).", "Our DFT code, HSE06 single point (12 atoms, 54 k-points): 58 s on 16 vCPUs (Intel Xeon).", "Our DFT code, r²SCAN single point with band energies (12 atoms, 5×5×5 k-mesh, bands at 4 k-points): 24 s on 4 vCPUs (Intel Xeon).", "Our DFT code, r²SCAN DFPT permittivity and Born charges with their ground state (12 atoms, 32 k-points): 28 min on 4 vCPUs (Intel Xeon).", "Our DFT code, r²SCAN DFPT Γ-point phonons with their ground state (12 atoms, 32 k-points): 23 min on 16 vCPUs (Intel Xeon).", "pydefect, finite-size charge corrections, 9 runs: 2 to 3 s each on 4 vCPUs (AMD EPYC), summing to 25 s.", "Its runs, timed or not, include those on the perfect crystal, and any on an element, but not those behind its hull of competing phases."]}}